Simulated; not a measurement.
{"material": "amorphous Hf₆₁Ba₂₇W₁₂ oxide", "family": "optical oxide films and glasses", "design": {"base": "Hf", "second": "W", "second_percent": 12, "third": "Ba", "third_percent": 27, "fourth": null, "fourth_percent": 0}, "nominal_atomic_percent": {"Ba": 9.47, "Hf": 21.4, "O": 64.91, "W": 4.21}, "method": "One cell of this glass, which learned potentials quenched from the melt and DFT then relaxed. One cell's values scatter about the glass's. Springs kept the hot anions from pairing. So fast a quench leaves more disorder than a real glass has, and the composition may really crystallise or unmix. VASP then calculated the cells in r²SCAN+rVV10 at one k-point, without spin. A cell counts as relaxed if no force is over 0.15 eV/Å. A learned potential proposes how the ions follow a strain or a field, and directions in which it slides are pinned. That can leave one cell's modulus a fifth too high. The moduli are Voigt's averages, an upper bound. Neighbours are counted within 1.32 times the cation's usual distance to its three nearest anions, and their means are over the cations. The mean bond length averages each kind of bond's median. The formation energy is from the elements' crystals and molecules, whose runs had their own cutoff and k-meshes, with no correction. The electrons' responses are plain r²SCAN's. The spectrum is of independent electrons on a finer mesh, with the empty bands raised by HSE06's shift. Tauc's line is fitted where α is 30,000 to 200,000 per cm, and no gap is given where it ends well below the cells' lowest transitions. The index is at 633 nm, from ε∞ in a finite field, with that spectrum's dispersion.", "check_against_measurements": {"summary": "Against measurements on dense films and bulk glasses of oxides and oxynitrides, this method's mean error, and its root-mean-square error in a change, were: density 1% low and 5% (45 cases); Young's modulus 18% low and 21% (29 cases); index 1% high and 3% (34 cases); dielectric constant κ 3% low and 37% (76 cases); Tauc gap 13% low and 23% (31 cases, and 1 with no value). Over amorphous materials of all sorts, they were 1% high and 2% for 50 bond lengths, and 1% high and 13% for 53 coordination numbers. No formation energy or thermal conductivity was compared.", "properties": {"density": {"bar": "met", "least_change_taken_as_resolved": "12%"}, "Young's modulus": {"bar": "missed, with an error in a change of 21% (23% among films), against a bar of 11% and 64% for predicting no change", "least_change_taken_as_resolved": "26%"}, "refractive index": {"bar": "missed, with an error in a change of 4.1% among films, against a bar of 3.5% and 19% for predicting no change", "least_change_taken_as_resolved": "7%"}, "dielectric constant κ": {"bar": "missed, with an error in a change of 37% (45% among films), against a bar of 15% and 90% for predicting no change", "least_change_taken_as_resolved": "57%"}, "Tauc gap": {"bar": "missed, with an error in a change of 23%, against a bar of 9% and 39% for predicting no change", "least_change_taken_as_resolved": "26%"}, "mean bond length": {"bar": "missed, with an error in a change of 2.7% among films, against a bar of 2% and 22% for predicting no change", "least_change_taken_as_resolved": "4%"}, "mean coordination number": {"bar": "missed, with an error in a change of 13% (15% among films), against a bar of 10% and 69% for predicting no change", "least_change_taken_as_resolved": "17%"}}}, "atoms_in_the_cell": {"Ba": 9, "Hf": 21, "O": 66, "W": 5}, "density_g_per_cm3": 7.695, "youngs_modulus_gpa": 85.503, "mean_coordination": 6.714, "mean_bond_length_angstrom": 2.301, "formation_energy_ev_per_atom": -3.4, "bulk_modulus_gpa": 84.347, "shear_modulus_gpa": 32.119, "failures": [], "structure_from_the_learned_potential": {"cubic_cell_side_angstrom": 11.58, "positions_angstrom": {"Ba": [[0.858, 4.145, 7.211], [0.4, 0.896, 9.604], [1.022, 8.187, 5.581], [7.821, 9.549, 9.198], [7.198, 3.957, 10.993], [5.662, 9.626, 4.628], [8.072, 7.346, 1.073], [2.006, 0.04, 4.064], [9.097, 0.414, 1.959]], "Hf": [[3.561, 3.209, 9.998], [2.766, 8.408, 2.148], [6.693, 2.177, 4.005], [3.685, 10.931, 10.583], [6.925, 0.546, 6.896], [3.738, 3.808, 4.525], [9.877, 3.776, 3.02], [10.483, 6.842, 9.961], [4.195, 9.786, 7.635], [5.842, 6.032, 5.117], [8.942, 5.807, 7.52], [9.051, 2.58, 8.05], [10.685, 3.941, 11.363], [4.235, 5.107, 1.39], [6.118, 3.697, 7.273], [3.093, 1.124, 7.075], [4.776, 1.51, 1.448], [4.817, 7.697, 10.834], [4.025, 6.577, 7.914], [1.046, 5.235, 3.437], [2.038, 6.086, 10.587]], "O": [[0.928, 9.362, 1.528], [9.464, 3.072, 1.206], [9.954, 2.817, 9.887], [5.54, 6.927, 9.108], [5.139, 7.492, 6.189], [10.77, 10.987, 0.007], [0.099, 1.136, 2.265], [0.68, 7.696, 10.839], [4.504, 4.976, 6.605], [2.783, 9.234, 3.877], [1.521, 7.031, 2.885], [7.219, 10.04, 2.19], [6.17, 10.25, 7.251], [5.258, 3.636, 9.174], [4.947, 8.46, 2.305], [8.628, 7.06, 9.105], [10.913, 6.46, 8.064], [6.383, 8.874, 11.538], [9.494, 5.588, 11.267], [7.605, 2.478, 6.477], [4.684, 5.491, 3.387], [9.375, 7.145, 5.916], [7.253, 5.448, 6.374], [3.775, 11.01, 6.1], [10.702, 5.556, 4.193], [2.121, 5.14, 5.082], [3.705, 9.436, 0.422], [0.721, 2.557, 0.081], [0.267, 5.175, 10.211], [1.169, 0.39, 6.707], [8.567, 5.349, 2.969], [8.991, 11.332, 6.357], [2.813, 2.41, 5.56], [5.695, 6.091, 0.357], [7.283, 7.201, 4.147], [5.0, 3.378, 0.663], [3.227, 6.815, 0.694], [4.64, 2.343, 3.344], [2.415, 2.379, 8.59], [6.635, 0.448, 4.851], [9.754, 8.036, 3.196], [2.81, 5.121, 8.91], [3.205, 11.267, 8.637], [1.559, 10.302, 10.582], [11.315, 10.472, 5.095], [10.647, 1.509, 7.392], [2.571, 4.036, 2.651], [4.65, 11.141, 2.484], [2.623, 1.591, 1.873], [3.149, 7.475, 9.729], [0.122, 4.459, 1.612], [8.714, 2.447, 3.807], [10.046, 8.646, 11.008], [5.815, 3.762, 5.031], [5.456, 11.404, 0.126], [10.925, 10.221, 7.991], [0.265, 3.174, 3.63], [2.851, 4.448, 11.47], [6.722, 1.605, 2.036], [4.852, 9.593, 9.595], [2.976, 8.236, 7.29], [5.192, 1.719, 7.214], [7.767, 4.191, 8.518], [3.611, 1.37, 10.976], [9.927, 4.147, 7.063], [7.919, 0.912, 8.61]], "W": [[1.092, 2.549, 1.882], [5.617, 9.957, 1.406], [9.115, 6.757, 4.173], [0.191, 9.497, 11.487], [10.807, 11.327, 6.621]]}}, "structure_relaxed_by_dft": {"cubic_cell_side_angstrom": 11.452, "positions_angstrom": {"Ba": [[0.861, 4.034, 7.213], [0.41, 0.859, 9.551], [0.644, 8.019, 6.02], [7.727, 9.595, 9.158], [7.163, 3.751, 10.851], [5.633, 9.583, 4.444], [8.002, 7.219, 1.03], [2.081, 11.262, 3.892], [9.257, 11.393, 2.996]], "Hf": [[3.534, 3.114, 9.915], [2.825, 8.194, 2.159], [6.587, 2.308, 3.726], [3.639, 10.637, 10.308], [6.95, 0.566, 6.645], [3.623, 3.909, 4.519], [9.673, 3.856, 2.982], [10.422, 6.838, 9.873], [4.255, 9.474, 7.377], [5.636, 6.125, 5.155], [8.803, 5.816, 7.462], [8.999, 2.586, 7.905], [10.541, 3.902, 11.251], [4.24, 4.758, 1.482], [6.068, 3.684, 7.142], [3.212, 1.05, 6.919], [4.65, 1.444, 1.235], [4.808, 7.426, 10.843], [3.87, 6.426, 8.001], [0.927, 5.295, 3.486], [1.978, 5.92, 10.704]], "O": [[1.166, 9.403, 1.626], [9.194, 3.264, 1.177], [9.846, 2.769, 9.765], [5.444, 6.559, 9.153], [5.061, 7.61, 6.351], [10.76, 10.894, 0.306], [0.133, 1.132, 2.43], [0.655, 7.483, 11.124], [4.37, 4.989, 6.528], [3.085, 8.948, 3.885], [1.361, 7.045, 2.864], [7.222, 9.981, 2.061], [6.228, 10.167, 7.048], [5.185, 3.486, 8.97], [5.066, 8.329, 2.146], [8.555, 7.047, 9.036], [10.869, 6.55, 7.939], [6.377, 8.708, 11.302], [9.403, 5.587, 11.116], [7.573, 2.533, 6.382], [4.504, 5.642, 3.477], [9.197, 7.249, 5.922], [7.147, 5.47, 6.274], [3.79, 10.806, 5.924], [10.457, 5.641, 4.186], [2.004, 5.137, 5.145], [3.715, 9.211, 0.343], [0.622, 2.474, 0.183], [0.249, 5.097, 10.05], [1.192, 0.337, 6.453], [8.292, 5.378, 3.049], [8.976, 0.04, 5.891], [2.914, 2.26, 5.312], [5.697, 5.828, 0.502], [7.067, 7.292, 4.184], [4.881, 3.174, 0.219], [3.276, 6.556, 0.859], [4.707, 3.006, 2.808], [2.437, 2.234, 8.432], [6.509, 0.581, 4.6], [9.49, 8.115, 3.185], [2.762, 4.932, 8.974], [3.202, 11.007, 8.394], [1.499, 10.068, 10.358], [11.144, 10.426, 4.798], [10.65, 1.565, 7.276], [2.414, 4.071, 2.726], [4.585, 11.025, 2.307], [2.632, 1.645, 1.954], [3.076, 7.286, 9.798], [0.069, 4.471, 1.627], [8.581, 2.464, 3.758], [10.024, 8.677, 10.797], [5.691, 3.753, 4.969], [5.426, 11.219, 11.355], [10.75, 10.083, 7.647], [0.133, 3.238, 3.662], [2.731, 4.232, 0.059], [6.57, 1.577, 1.856], [4.83, 9.282, 9.336], [2.797, 8.039, 7.348], [5.198, 1.664, 7.03], [7.704, 4.19, 8.405], [3.393, 1.17, 10.824], [9.852, 4.203, 6.975], [7.954, 0.834, 8.387]], "W": [[1.061, 2.573, 1.973], [5.635, 9.847, 1.252], [8.877, 6.823, 4.191], [0.258, 9.415, 0.05], [10.789, 11.312, 6.372]]}}, "run_times": ["melt and quench on the learned potential PET-MAD-S 1.6 (with VASP's single points, to correct its pressure), 6 runs (97 to 102 atoms): 3,975 to 13,395 s each on 4 vCPUs (AMD EPYC, Intel Xeon).", "r²SCAN+rVV10 relaxation in VASP, 6 runs (97 to 102 atoms): 568 to 3,973 s each on 16 vCPUs (AMD EPYC).", "r²SCAN response to a field in VASP, 4 runs (97 to 99 atoms): 1,523 to 4,373 s each on 16 vCPUs (AMD EPYC, Intel Xeon).", "r²SCAN+rVV10 force constants in VASP, 4 runs (97 to 99 atoms): 928 to 1,326 s each on 16 vCPUs (AMD EPYC).", "r²SCAN+rVV10 elastic constants in VASP, 6 runs (97 to 102 atoms): 1,089 to 1,739 s each on 16 vCPUs (AMD EPYC, Intel Xeon).", "HSE06 levels in VASP, 4 runs (97 to 99 atoms): 344 to 431 s each on 16 vCPUs (AMD EPYC, Intel Xeon).", "r²SCAN optical spectrum in VASP, 4 runs (97 to 99 atoms): 562 to 1,301 s each on 16 vCPUs (AMD EPYC, Intel Xeon)."]}